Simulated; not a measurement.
{"material": "amorphous SiO₂/largely crystalline HfO₂ with an oxide layer of 50% Ca and 50% La", "family": "dipole layers between amorphous silica and largely crystalline hafnia", "design": {"dopant": "Ca", "codopant": "La", "share": 50}, "added_cations_1e14_per_cm2": {"Ca": 3.63, "La": 3.63}, "method": "Learned potentials made this structure. NEP89 quenched the two films, and PET-MAD relaxed them, and then, with every mass set to 25 u, melted the middle of the stack at 5000 K, held it at 3200 K for 4.5 ps, cooled it to 1400 K in 9 ps and then to 100 K, and relaxed it. r²SCAN at 500 eV (PAW, Γ point, dipole correction) then relaxed it for up to 12 steps, towards 0.12 eV/Å. Atoms tagged 0 stayed where the potentials put them, and those tagged 2 moved as one body. The undoped stacks' and crystalline oxides' values were calculated beforehand in the DFT code, with the same PAW files. A threshold shift is the vacuum step of a blank, which is the same stack with a layer of HfO₂, less this stack's.", "check_against_measurements": "This method missed its check: for six elements, differences between mean shifts were 0.32 V off, where 0.25 was allowed and predicting no change gives 0.44. That supports a large change's direction, and not its size. The other quantities are unchecked. No measured shift was compared for Ca.", "limits": "There is no silicon channel, gate metal or fixed charge, and the layer was put at the interface by hand. The potentials have no explicit long-range electrostatics. PET-MAD's energies favour large dipoles more than r²SCAN's do, so it probably exaggerates differences between layers. The slab's free faces can set its gap. The melt's height is fixed by an assumed volume for each oxide, which the added thickness mostly repeats.", "note": "This is one small glass. Its step scatters from glass to glass by 0.6 to 1.2 V, depending on the layer, so only the mean of many is a prediction. A state's shares are as the DFT code divides it among the atoms, and another division would give other shares.", "zero_of_the_shifts": "The blank only adds HfO₂ to HfO₂, which should shift nothing, yet its vacuum step lies 0.26 ± 0.05 V from that of the stack with no layer, for an unknown cause. So the zero of these shifts is unsure by about that much, and those from the blank were mostly more negative than the measured ones.", "threshold_shift_of_all_cells_V": {"mean": -0.722, "standard_error": 0.076, "cells": 127, "mean_from_the_stack_with_no_layer": -0.454}, "r2SCAN": {"vacuum_step_hafnia_less_silica_eV": -0.682, "slab_gap_eV": 4.154, "highest_filled_state_shares": {"O": 0.95, "Si": 0.0, "Hf": 0.05, "Ca": 0.0, "La": 0.0}, "lowest_empty_state_shares": {"O": 0.63, "Si": 0.16, "Hf": 0.01, "Ca": 0.16, "La": 0.03}, "threshold_shift_V": -0.294, "largest_force_left_eV_per_angstrom": 0.063, "dopants": {"Ca": {"effective_coordination_number": 4.12, "oxygen_bond_angstrom": 2.291, "share_of_its_oxygens_on_Si": 0.47, "share_of_its_oxygens_on_Hf": 0.65}, "La": {"effective_coordination_number": 5.42, "oxygen_bond_angstrom": 2.45, "share_of_its_oxygens_on_Si": 0.6, "share_of_its_oxygens_on_Hf": 0.5}}, "Si_O_Si_bridges": 41, "oxygens_on_one_Si": 14, "O_O_bonds": 0}, "structure_from_the_learned_potentials": {"cell_angstrom": [10.5, 10.5, 29.0], "elements": "O O O O O O Si O Si Si Si O O O O O Si Si Si O O O O O O Si Si Si O O O Si O O O O Si O O O O Si O O O O Si Si O O Si Si O O Si O O O O O Si Si Si Si O O O Si O O O Si O O Hf O O Hf O Hf O O O Hf O Hf O O O O Hf O Hf Hf Hf Hf O O O O O O Hf O O O Hf O Hf O O O O Hf O O Hf Hf O O O Hf O O Hf O Hf O O O Hf Hf O O O Hf Hf O O O O Hf O O O O Ca La Ca La Ca O O O O La La O O Ca O O", "tags": "101110011011010001010010011000100001011110010000100011110011111001010101211122122221221112212111211211222111121122221212211221122111221221112221111111111111111111", "positions_angstrom": [[7.716, 2.675, 9.808], [5.072, 6.774, 6.5], [3.762, 7.129, 13.657], [1.714, 5.991, 12.471], [1.569, 6.318, 9.666], [7.881, 7.636, 6.163], [1.552, 8.604, 6.505], [3.812, 6.451, 10.892], [3.023, 5.592, 9.701], [4.148, 9.952, 6.338], [8.163, 0.216, 11.824], [0.673, 7.548, 14.237], [2.979, 3.093, 6.407], [1.932, 0.47, 15.378], [3.766, 5.393, 8.23], [9.77, 1.144, 8.595], [4.413, 2.364, 6.639], [2.519, 1.741, 16.242], [8.202, 1.289, 8.998], [3.134, 4.062, 10.315], [1.189, 4.68, 7.989], [5.832, 3.13, 6.331], [1.873, 10.394, 12.196], [2.469, 7.542, 7.37], [9.342, 5.638, 5.442], [0.387, 6.881, 12.779], [3.37, 0.618, 11.903], [9.357, 4.074, 5.888], [6.7, 7.83, 8.354], [0.802, 9.751, 7.369], [9.652, 5.224, 9.862], [0.252, 5.694, 8.85], [4.373, 0.968, 5.79], [9.897, 6.681, 7.85], [2.63, 5.498, 5.907], [4.392, 0.089, 12.966], [3.447, 0.871, 8.792], [7.607, 1.707, 12.225], [0.683, 9.814, 9.903], [5.495, 3.087, 11.297], [10.007, 3.455, 13.119], [7.42, 2.819, 6.611], [1.883, 1.278, 8.609], [3.954, 4.638, 12.783], [0.444, 3.66, 5.801], [4.423, 2.023, 8.227], [1.805, 4.212, 6.532], [0.62, 0.262, 8.608], [7.695, 9.694, 12.925], [3.784, 10.035, 7.93], [9.432, 7.019, 6.31], [6.34, 7.835, 6.777], [3.123, 2.238, 12.217], [7.688, 4.322, 12.006], [3.348, 6.179, 12.451], [9.532, 6.0, 12.836], [8.34, 2.939, 5.202], [7.462, 1.465, 7.544], [10.192, 8.649, 16.364], [3.746, 0.534, 10.343], [3.948, 3.507, 11.587], [8.855, 4.543, 13.191], [10.08, 7.292, 15.479], [3.541, 6.37, 6.955], [8.438, 3.956, 7.287], [7.93, 0.134, 10.159], [2.795, 9.296, 5.633], [7.139, 2.952, 11.313], [5.598, 9.187, 6.213], [0.256, 8.178, 11.802], [0.24, 7.899, 5.766], [0.538, 9.725, 11.482], [7.792, 3.028, 21.779], [5.002, 4.775, 16.016], [2.46, 6.275, 19.684], [8.634, 6.778, 18.042], [7.792, 10.029, 21.78], [3.954, 1.274, 22.276], [8.927, 10.22, 18.117], [1.288, 6.523, 23.372], [7.836, 1.276, 23.737], [10.32, 6.525, 21.978], [10.319, 3.025, 21.98], [7.746, 3.123, 19.581], [2.583, 4.774, 23.748], [1.289, 3.023, 23.372], [0.835, 7.042, 18.892], [3.887, 10.072, 18.209], [9.018, 1.338, 20.117], [7.836, 4.775, 23.735], [6.543, 3.022, 23.366], [3.36, 8.192, 20.052], [9.206, 4.774, 22.264], [2.488, 2.986, 19.685], [5.051, 4.692, 18.108], [7.533, 10.121, 19.615], [0.142, 1.273, 23.792], [6.487, 1.404, 19.775], [0.914, 9.829, 18.624], [5.396, 1.272, 23.798], [6.586, 3.036, 17.68], [1.612, 2.003, 17.592], [1.289, 10.022, 23.372], [0.142, 4.774, 23.794], [2.542, 6.527, 21.79], [5.971, 6.576, 17.914], [10.375, 1.173, 18.548], [8.891, 4.798, 20.105], [5.066, 1.283, 18.29], [10.318, 10.023, 21.981], [3.548, 7.9, 16.554], [3.273, 5.712, 17.933], [5.067, 10.023, 21.985], [6.542, 6.522, 23.365], [2.583, 1.277, 23.749], [5.395, 8.272, 23.797], [5.186, 8.491, 17.742], [9.206, 1.274, 22.264], [3.815, 1.224, 20.106], [2.541, 3.028, 21.789], [7.793, 6.527, 21.779], [7.425, 6.594, 19.607], [3.949, 3.006, 18.263], [2.584, 8.276, 23.746], [3.955, 8.273, 22.275], [8.901, 8.379, 20.127], [9.993, 8.354, 18.355], [5.396, 4.773, 23.797], [7.835, 8.275, 23.734], [1.224, 1.39, 20.024], [2.555, 10.078, 19.708], [8.04, 2.775, 16.049], [0.141, 8.272, 23.794], [5.067, 3.023, 21.985], [6.448, 4.753, 19.634], [6.543, 10.022, 23.366], [9.206, 8.273, 22.264], [5.956, 8.585, 15.831], [6.384, 10.244, 17.788], [6.362, 8.413, 19.601], [5.067, 6.522, 21.983], [3.954, 4.773, 22.276], [2.541, 10.029, 21.79], [1.292, 4.518, 19.575], [9.863, 0.248, 11.999], [8.087, 4.384, 14.682], [6.751, 6.349, 15.688], [7.885, 9.841, 15.341], [4.844, 2.847, 14.776], [2.726, 5.853, 15.751], [10.184, 5.067, 18.207], [2.41, 3.048, 15.25], [6.751, 1.615, 15.258], [8.547, 7.394, 14.993], [0.228, 5.959, 16.149], [0.606, 1.753, 13.895], [3.727, 9.356, 14.846], [3.81, 4.722, 20.199], [9.451, 1.48, 15.53], [7.764, 6.12, 9.244], [4.123, 1.348, 16.314], [9.172, 2.889, 17.961]]}, "structure_after_r2SCAN": {"cell_angstrom": [10.5, 10.5, 29.0], "elements": "O O O O O O Si O Si Si Si O O O O O Si Si Si O O O O O O Si Si Si O O O Si O O O O Si O O O O Si O O O O Si Si O O Si Si O O Si O O O O O Si Si Si Si O O O Si O O O Si O O Hf O O Hf O Hf O O O Hf O Hf O O O O Hf O Hf Hf Hf Hf O O O O O O Hf O O O Hf O Hf O O O O Hf O O Hf Hf O O O Hf O O Hf O Hf O O O Hf Hf O O O Hf Hf O O O O Hf O O O O Ca La Ca La Ca O O O O La La O O Ca O O", "tags": "101110011011010001010010011000100001011110010000100011110011111001010101211122122221221112212111211211222111121122221212211221122111221221112221111111111111111111", "positions_angstrom": [[7.696, 2.664, 9.774], [5.072, 6.774, 6.5], [3.752, 7.092, 13.605], [1.693, 5.96, 12.396], [1.564, 6.338, 9.642], [7.881, 7.636, 6.163], [1.552, 8.604, 6.505], [3.813, 6.438, 10.852], [3.005, 5.588, 9.678], [4.148, 9.952, 6.338], [8.132, 0.209, 11.79], [0.609, 7.502, 14.136], [2.979, 3.093, 6.407], [1.828, 0.516, 15.295], [3.766, 5.393, 8.23], [9.77, 1.144, 8.595], [4.413, 2.364, 6.639], [2.48, 1.783, 16.11], [8.202, 1.289, 8.998], [3.076, 4.05, 10.268], [1.189, 4.68, 7.989], [5.832, 3.13, 6.331], [1.856, 10.355, 12.176], [2.469, 7.542, 7.37], [9.342, 5.638, 5.442], [0.355, 6.846, 12.678], [3.347, 0.594, 11.893], [9.357, 4.074, 5.888], [6.7, 7.83, 8.354], [0.802, 9.751, 7.369], [9.655, 5.242, 9.871], [0.252, 5.694, 8.85], [4.373, 0.968, 5.79], [9.897, 6.681, 7.85], [2.63, 5.498, 5.907], [4.357, 0.131, 12.995], [3.447, 0.871, 8.792], [7.572, 1.707, 12.173], [0.681, 9.803, 9.884], [5.436, 3.037, 11.243], [9.952, 3.459, 12.892], [7.42, 2.819, 6.611], [1.883, 1.278, 8.609], [3.921, 4.611, 12.714], [0.444, 3.66, 5.801], [4.423, 2.023, 8.227], [1.805, 4.212, 6.532], [0.62, 0.262, 8.608], [7.649, 9.656, 12.843], [3.784, 10.035, 7.93], [9.432, 7.019, 6.31], [6.34, 7.835, 6.777], [3.056, 2.218, 12.149], [7.598, 4.351, 11.891], [3.329, 6.155, 12.398], [9.477, 5.998, 12.69], [8.34, 2.939, 5.202], [7.462, 1.465, 7.544], [10.121, 8.561, 16.207], [3.742, 0.498, 10.336], [3.894, 3.478, 11.526], [8.805, 4.537, 13.045], [9.974, 7.196, 15.341], [3.541, 6.37, 6.955], [8.438, 3.956, 7.287], [7.914, 0.116, 10.126], [2.795, 9.296, 5.633], [7.083, 2.94, 11.254], [5.598, 9.187, 6.213], [0.222, 8.154, 11.716], [0.24, 7.899, 5.766], [0.515, 9.709, 11.457], [7.817, 2.981, 21.588], [4.983, 4.686, 15.82], [2.481, 6.229, 19.498], [8.661, 6.728, 17.899], [7.816, 9.982, 21.589], [3.978, 1.228, 22.086], [8.926, 10.181, 17.922], [1.313, 6.477, 23.181], [7.86, 1.23, 23.546], [10.345, 6.479, 21.787], [10.344, 2.978, 21.789], [7.744, 3.076, 19.413], [2.607, 4.727, 23.557], [1.313, 2.977, 23.181], [0.88, 6.996, 18.658], [3.858, 10.054, 17.979], [9.035, 1.28, 19.932], [7.86, 4.729, 23.544], [6.567, 2.976, 23.175], [3.415, 8.147, 19.817], [9.23, 4.728, 22.073], [2.484, 2.952, 19.506], [5.062, 4.635, 17.907], [7.548, 10.07, 19.445], [0.167, 1.227, 23.601], [6.499, 1.353, 19.613], [0.924, 9.796, 18.425], [5.421, 1.226, 23.606], [6.567, 2.978, 17.526], [1.588, 2.074, 17.458], [1.313, 9.976, 23.181], [0.166, 4.728, 23.603], [2.567, 6.48, 21.599], [5.964, 6.524, 17.711], [10.373, 1.13, 18.375], [8.897, 4.747, 19.926], [5.077, 1.248, 18.13], [10.343, 9.977, 21.79], [3.507, 7.811, 16.466], [3.242, 5.591, 17.74], [5.091, 9.977, 21.794], [6.567, 6.476, 23.174], [2.608, 1.23, 23.558], [5.42, 8.226, 23.606], [5.154, 8.431, 17.636], [9.23, 1.228, 22.074], [3.827, 1.173, 19.913], [2.565, 2.982, 21.598], [7.818, 6.481, 21.588], [7.433, 6.529, 19.431], [3.957, 2.954, 18.1], [2.608, 8.229, 23.555], [3.98, 8.227, 22.084], [8.932, 8.355, 19.948], [10.013, 8.304, 18.195], [5.42, 4.727, 23.606], [7.859, 8.228, 23.543], [1.239, 1.332, 19.842], [2.562, 10.039, 19.511], [8.017, 2.77, 15.9], [0.166, 8.226, 23.603], [5.091, 2.977, 21.794], [6.457, 4.702, 19.442], [6.567, 9.976, 23.176], [9.231, 8.227, 22.073], [5.857, 8.599, 15.701], [6.375, 10.18, 17.655], [6.379, 8.348, 19.443], [5.092, 6.476, 21.792], [3.978, 4.727, 22.085], [2.565, 9.983, 21.599], [1.299, 4.494, 19.46], [9.835, 0.229, 11.962], [8.04, 4.35, 14.512], [6.514, 6.376, 15.363], [7.83, 9.814, 15.287], [4.846, 2.76, 14.595], [2.645, 5.756, 15.601], [10.196, 5.01, 18.063], [2.374, 3.078, 15.104], [6.733, 1.573, 15.164], [8.444, 7.307, 14.861], [0.134, 5.842, 15.955], [0.579, 1.798, 13.755], [3.59, 9.357, 14.855], [3.834, 4.688, 20.006], [9.419, 1.493, 15.356], [7.84, 6.405, 9.543], [4.067, 1.338, 16.146], [9.151, 2.847, 17.791]]}, "run_times": ["melt and quench of 2 cells with the learned potential PET-MAD, 64 runs (162 atoms): 2,109 to 5,651 s each on 4 vCPUs (AMD EPYC, Intel Xeon).", "r²SCAN relaxation, 128 runs (162 atoms): 99 to 1,797 s each on 16 vCPUs (AMD EPYC, Intel Xeon).", "HSE06 single point, 4 runs (162 atoms): 420 to 709 s each on 16 vCPUs (AMD EPYC)."]}